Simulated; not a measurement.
{"formula": "Cs4KAu5", "space_group": "P4/mmm", "property": "Bader charges", "method": {"name": "r²SCAN, with Bader's analysis of the density", "program": "our DFT code", "known_error": "In our tests on over 100 crystals, our DFT code's and VASP's mean charges of an element differed by 0.01 e in the median, and by about 0.3 e at most, in perchlorates, where our DFT code's match a calculation with all the electrons."}, "notes": ["A Bader charge is not an oxidation state: in a salt it's usually smaller, and in an alloy it also counts how the atoms share the space.", "Our own script averages the atoms' charges, and gives any maximum of the density on a bond between two like atoms of a non-metal or metalloid to those atoms.", "The values leave out spin–orbit coupling.", "The remaining notes are on the crystal's structure and ground state.", "In an intermetallic compound, boride, carbide or silicide of a transition metal, the gap in r²SCAN can be too wide as well as too narrow."], "structure": {"cell": {"a": 4.226, "c": 20.787}, "sites": [["Cs", "2g", 0, 0, 0.1878], ["Cs", "2g", 0, 0, 0.3961], ["K", "1a", 0, 0, 0], ["Au", "1d", 0.5, 0.5, 0.5], ["Au", "2h", 0.5, 0.5, 0.0744], ["Au", "2h", 0.5, 0.5, 0.2922]], "relaxed_in": "r²SCAN", "starting_structure": "a calculated one from the Alexandria database"}, "values": {"mean_charges_e": {"Cs": 0.76, "K": 0.79, "Au": -0.77}, "mean_basin_volumes_Å3": {"Cs": 36.0, "K": 20.1, "Au": 41.4}}, "ground_state": {"method": "r²SCAN", "program": "our DFT code", "energy_above_hull_meV_per_atom": 12, "magnetic_order": "none"}, "run_times": {"this_property": ["Our DFT code, r²SCAN single point with Bader charges (10 atoms, 98 k-points): 14 s on 4 vCPUs (Intel Xeon)."]}}